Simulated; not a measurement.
{"what": "Modifying a surface, as before an etch: O replaced by 2 Br, on bare α-Al₂O₃(1-102)", "coverage": "2 exchanges in the cell, which is 1.6 per nm², or 2/5 for each (1×1) cell of the unreconstructed face", "series": "The coverage changes, through 1, 2, 5 and 8 in the cell.", "method": "Plane-wave PAW DFT in our DFT code, with a smooth cutoff centred on 570 eV, a Γ-centred 2×2 mesh, a dipole correction, and Gaussian smearing of 0.02 eV, extrapolated to zero. Slabs and gases were relaxed in r²SCAN+rVV10. RPBE, rev-vdW-DF2 and HSE06 are single points on the r²SCAN+rVV10 structures and lattice, and of those only rev-vdW-DF2 has dispersion. The cell keeps the untreated lattice, so a modified layer can be strained. Energies have no zero-point, thermal or spin–orbit terms, and none is a barrier. Each slab's energy had a search for lower electronic states, spin-polarised ones included (a lighter one in HSE06). Each gas is the lowest of a few shapes, in each functional's own lowest spin, which needn't be the measured ground state.", "starting_surface": "Al₆₀O₉₀, over 121.7 Å². The slab was cut from the bulk crystal, with 3 layers of five planes, of which the lowest is held. Its back is bare and relaxed.", "search": "Basin hopping with short anneals, on the learned potentials PET-MAD-XS and PET-MAD-S (1.6), which have no spin, tried 5,451 structures, with the added atoms on the surface, in its bonds and beneath it. From the lowest, 200 more were tried on another learned potential. The lowest structures with other added elements were also tried here, first on a learned potential. The surface's own atoms could move, but none was added or lost beyond the exchange, which fixes only the net composition. A structure didn't count if a molecule had come off, if two like added atoms had bonded, if one lay among the held atoms, or if it stood over 6 Å above the starting top. DFT calculated 20 of them and relaxed 16, with PET-MAD-S choosing the optimiser's steps. The lowest in this cell needn't be the real surface's form, nor one that it can reach.", "known_errors": "This surface's values haven't been checked against measurements. On elemental metals, r²SCAN+rVV10 overbound 14 measured adatoms by a mean 12% of their bonds (0.41 eV), and RPBE erred by 5%. Against nine measured enthalpies of reactions among main-group gases, the bare electronic energies were off by a mean 2% (0.16 eV) in r²SCAN+rVV10, 8% in RPBE, 5% in rev-vdW-DF2 and 2% in HSE06. Against four of tungsten's fluorides, which also lack spin–orbit coupling, r²SCAN+rVV10 overbound by a mean 7% (0.9 eV). Removal energies haven't been checked against measurements, and aren't etch rates. They can jump by several eV between coverages, with how well the hole heals. Of about 1,600 whose remaining atoms another calculation also reached, a fifth were over 10% lower with the rest in its lowest known form. RPBE's removal energies can be far below the others'. In one test each on Si, TiN and HfO₂, relaxing the slabs in RPBE at its own volume raised them by 1, 5 and 19% (up to 0.65 eV), which closed under a fifth of that difference. A second search, twice as hard and from another seed, ended over 0.05 eV a cell above or below the first in 3 of 78 plain overlayers, and in 33 of 76 rebuilt layers. Those 33 differed by a median 3% of the mean reaction energy (0.04 eV), and four by over 10%. On the same structures and one k-point, VASP differed from our DFT code by a mean 0.7% in both 173 reaction energies (0.01 eV) and 100 removal energies (0.03 eV). Lower structures can still have been missed. A rebuilt layer's shift of levels depends on the structure that its search ended in, which all the methods share. In 76 such layers a second search moved it by a mean 22% (0.24 eV) in r²SCAN+rVV10, and by up to 2 eV, with a change of sign. It moved 78 plain overlayers' shifts by a mean 4%, and seven of those by 0.05 to 0.5 eV.", "lowest_structure_in_r²SCAN+rVV10": "Back bonds broken in the cell, besides those of the atoms that were exchanged: 3. Added atoms that lie beneath a neighbour: 0. Atoms other than H, N, O, S and halogens that lie over 1.2 Å from the starting places that they best match: 2 Al (up to 1.9 Å). New bonds among the surface's own atoms: 2 Al–O.", "reaction_energies_eV (negative is downhill)": [{"reaction": "O(surface) + 2 HBr(g) → 2 Br(surface) + H₂O(g)", "mean_from_the_starting_surface": {"r²SCAN+rVV10": -1.3, "RPBE": -1.01, "rev-vdW-DF2": -1.21, "HSE06": -1.09}, "methods_on_its_sign": "they agree", "mean_from_1_to_2_in_the_cell": {"r²SCAN+rVV10": -1.45, "RPBE": -1.37, "rev-vdW-DF2": -1.43, "HSE06": -1.31}}, {"reaction": "O(surface) + Br₂(g) → 2 Br(surface) + 1/2 O₂(g)", "mean_from_the_starting_surface": {"r²SCAN+rVV10": 0.14, "RPBE": 0.4, "rev-vdW-DF2": 0.33, "HSE06": 0.44}, "methods_on_its_sign": "they agree"}], "taking_off_an_atom": {"about": "The energy to take one atom of the surface into the gas, alone or with ligands from within 5 Å. PET-MAD-S ranked up to 12 unlike atoms that have enough within that reach, mostly with only their own and the nearest others, and DFT relaxed what the easiest of those left behind. That had no further search, so each value is an upper bound on its reaction's energy in this cell. A lone atom was taken from a modified site. Bonds and moves are net changes, since a like atom can drop into the hole. Only these products were tried.", "from_this_surface": [{"leaves_as": "AlBr₃(g)", "its_unpaired_electrons_in_r²SCAN+rVV10": 0, "energy_eV": {"r²SCAN+rVV10": 4.51, "RPBE": 2.4, "rev-vdW-DF2": 4.07, "HSE06": 3.44}, "methods_on_the_sign": "they agree", "bonds_cut": {"Al–O": 3, "Al–Br": 3}, "net_bonds_gained_by_the_rest": {"Al–O": -1}, "its_ligands": "It had 2 of its 3 ligands, and took 1 from other atoms.", "atoms_tried": 5, "largest_move_of_the_rest_Å": 0.41}]}, "the_modified_layer": {"about": "All in r²SCAN+rVV10, as means over each group. For the surface's own atoms, two numbers are the values before and after the modification. Bonds are judged by distance. A back bond joins two of the starting surface's atoms, other than H and terminal groups, and counts as broken once it's 25% longer or another atom has gone into it. ICOHP (more negative for a stronger covalent bond, and not a bond energy) and the bond order ICOBI come from our DFT code's own, still provisional projection, and compare only between bonds of the same elements. Bader's charges are left out where their basins are in doubt. Löwdin's depend on the projection, and show only trends.", "added_atoms": [{"atoms": "2 Br, bonded to 2 Al", "height_over_those_Å": 1.95, "Bader_charge_e": -0.8, "Löwdin_charge_e": -0.15, "Br–Al": {"length_Å": 2.526, "range_Å": [2.42, 2.69], "ICOHP_eV": -4.08, "ICOBI": 0.54}}, {"atoms": "2 Br, bonded to 1 Al", "height_over_those_Å": 1.68, "Bader_charge_e": -0.8, "Löwdin_charge_e": -0.17, "Br–Al": {"length_Å": 2.36, "range_Å": [2.25, 2.47], "ICOHP_eV": -6.05, "ICOBI": 0.78}}], "lowest_and_highest_added_atom_over_the_starting_top_Å": [1.08, 2.44], "mean_distance_to_the_nearest_like_added_atom_Å": {"Br": 3.69}, "the_surface's_atoms": [{"atoms": "4 Al, bonded to 1 Br of the added atoms", "rise_Å": 0.33, "Bader_charge_e": [2.58, 2.55], "change_of_Löwdin_charge_e": -0.15, "back_bonds_an_atom": {"before": 5.0, "kept": 4.0, "broken": 0.5, "lost_in_the_exchange": 0.5, "new": {"O": 0.2}}, "kept_back_bonds": {"to": "O", "length_Å": [1.871, 1.882], "ICOHP_eV": [-5.0, -4.8], "ICOBI": [0.459, 0.438]}}, {"atoms": "1 Al, bonded to 2 Br of the added atoms", "rise_Å": 0.96, "Bader_charge_e": [2.58, 2.5], "change_of_Löwdin_charge_e": -0.34, "back_bonds_an_atom": {"before": 5.0, "kept": 2.0, "broken": 1.0, "lost_in_the_exchange": 2.0, "new": {"O": 1.0}}, "kept_back_bonds": {"to": "O", "length_Å": [1.939, 1.913], "ICOHP_eV": [-4.35, -4.2], "ICOBI": [0.411, 0.403]}}], "broken_back_bonds_in_the_cell": 3}, "levels_eV": {"about": "The edges are the highest filled and lowest empty levels on the mesh, from the vacuum over the top face. The whole slab's are often states of its untreated back, so the upper half's take only levels with a third or more of their weight above about the starting slab's middle, and can jump by 1 eV or more as a level crosses that share. They are a thin slab's, which may be surface states, and aren't the bulk's ionisation energy or electron affinity.", "edges": {"r²SCAN+rVV10": {"before": {"whole_slab": [-6.56, -1.76], "upper_half": [-6.56, -1.76]}, "after": {"whole_slab": [-7.18, -2.52], "upper_half": [-7.18, -2.39]}}, "HSE06": {"before": {"whole_slab": [-7.35, -1.57], "upper_half": [-7.35, -1.57]}, "after": {"whole_slab": [-7.71, -2.36], "upper_half": [-7.71, -2.23]}}}, "rise_of_the_vacuum_level_over_the_held_atoms'_potential": {"r²SCAN+rVV10": 0.79, "RPBE": 0.77, "rev-vdW-DF2": 0.69, "HSE06": 0.83}}, "other_structures": {"others_that_r²SCAN+rVV10_relaxed_to_within_0.01_to_0.2_eV_a_cell": 3, "some_with_other_sites_or_bonds (which needn't be the next lowest)": [{"r²SCAN+rVV10_energy_above_this_one_eV_a_cell": 0.06, "added_atoms": "2 Br bonded to 2 Al; 1 Br bonded to 1 Al; 1 Br bonded to 3 Al. Broken bonds of the surface's own: 2. New ones: 1."}]}, "structure": {"about": "Relaxed in r²SCAN+rVV10, in Cartesian Å, and without its 80 deepest atoms.", "cell": [[10.798, 0.0, 0.0], [0.674, 11.272, 0.0], [0.0, 0.0, 28.0]], "added": ["Br 8.86 8.64 13.44", "Br 1.19 4.31 13.11", "Br 10.69 0.78 13.09", "Br 8.25 2.88 12.08"], "others": ["Al 9.87 7.94 11.55", "Al 0.32 2.69 11.55", "O 10.87 6.62 11.11", "O 11.21 9.12 11.07", "O 6.38 0.29 11.04", "O 2.10 2.38 11.02", "O 4.15 4.29 10.99", "O 4.63 6.98 10.97", "O 6.63 8.83 10.96", "O 2.43 11.00 10.94", "Al 11.45 11.02 10.80", "Al 2.41 4.33 10.71", "Al 7.93 10.09 10.61", "Al 6.45 2.04 10.60", "Al 5.51 5.47 10.59", "Al 3.07 0.92 10.55", "Al 4.91 8.74 10.54", "Al 1.47 7.69 10.50", "O 9.61 10.94 10.17", "O 0.58 4.02 10.17", "O 8.91 8.47 10.12", "O 10.62 1.55 10.12", "O 7.12 6.13 10.11", "O 4.65 1.79 10.07", "O 4.66 10.55 10.05", "O 2.23 6.06 10.04", "O 2.99 8.55 10.02", "O 6.36 3.77 10.01", "Al 7.14 7.82 9.44", "Al 11.03 5.69 9.42", "Al 5.46 0.11 9.29", "Al 4.55 3.52 9.28", "Al 2.81 10.24 9.27", "Al 3.74 6.87 9.27", "Al 8.90 1.34 9.25", "Al 7.90 4.65 9.24", "Al 10.35 9.21 9.20", "Al 1.27 2.41 9.19", "O 7.00 1.41 8.94", "O 0.99 10.37 8.90", "O 8.90 3.14 8.89", "O 2.74 3.61 8.89", "O 9.35 5.73 8.89", "O 7.28 10.03 8.88", "O 0.58 7.70 8.88", "O 5.26 8.09 8.85", "O 4.77 5.41 8.84", "O 2.35 0.93 8.84", "O 7.74 7.73 7.65", "O 1.06 5.48 7.62", "O 4.86 0.55 7.59", "O 3.52 9.98 7.58", "O 3.10 7.30 7.58", "O 9.49 0.98 7.57", "O 5.26 3.21 7.57", "O 9.70 9.59 7.56", "O 0.64 2.82 7.55", "O 7.26 5.05 7.54", "Al 8.80 6.26 7.24", "Al 7.88 9.66 7.23", "Al 6.37 1.78 7.22", "Al 9.61 2.93 7.22", "Al 1.27 7.37 7.22", "Al 4.62 8.52 7.20", "Al 2.16 4.06 7.19", "Al 5.47 5.15 7.18", "Al 3.05 0.64 7.17", "Al 11.22 10.79 7.17"]}, "run_times": ["r²SCAN+rVV10 relaxation of the starting surface in our DFT code, with other functionals' single points (150 atoms): 1,498 s on 16 vCPUs (Intel Xeon).", "r²SCAN+rVV10 relaxations of a gas in our DFT code, with other functionals' single points, 5 runs (2 to 4 atoms): 55 to 800 s each on 8 vCPUs (AMD EPYC).", "relaxations with the treatment undone, on the learned potential PET-MAD-S (1.6): 144 s on 16 vCPUs (Intel Xeon 6975P-C).", "HSE06 single points in our DFT code, from r²SCAN+rVV10's states (150 atoms): 586 s on 32 vCPUs (Intel Xeon).", "basin hopping on the learned potentials PET-MAD-XS and PET-MAD-S (1.6), 2 runs (152 atoms): 2,631 to 2,798 s each on 16 vCPUs (AMD EPYC, Intel Xeon).", "random changes to structures, with no calculation: 11 s on 4 vCPUs (AMD EPYC).", "relaxations with a learned potential, and not DFT, 2 runs (152 atoms): 3 to 13 s each on one shared H100.", "r²SCAN+rVV10 relaxations of a coverage's candidates in our DFT code, with other functionals' single points, 2 runs (152 atoms): 982 to 3,642 s each on 16 vCPUs (AMD EPYC 9755, Intel Xeon).", "r²SCAN+rVV10 relaxations of the surfaces that products leave behind, in our DFT code, with other functionals' single points (148 atoms): 636 s on 16 vCPUs (AMD EPYC 9755).", "HSE06 single points in our DFT code, from r²SCAN+rVV10's states (152 atoms): 51 s on one H100."]}